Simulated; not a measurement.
{"molecule": "VO(OH)3", "what": "The cross section and rate for the ionisation of trihydroxooxovanadium by electrons, with its polarisability, in the gas", "formula": "H3O4V", "ligands": {"OH": "hydroxo"}, "about": "Each species is calculated as one molecule in vacuum, in its lowest form found. Molecules are chosen to fill series, and some have never been made.", "series": ["The ions of MO(OH)3, in the gas", "The ions of V(O)X3, in the gas", "The ions of VO(OH)ₙ, in the gas"], "method": {"structure": "The lowest form found of the neutral, a singlet, from starts that the learned potential OrbMol-v2 proposed. It was relaxed in ωB97X-D3(BJ), in PySCF.", "cross_section": "The binary-encounter-Bethe (BEB) model of Kim and Rudd (Phys. Rev. A 50, 3954), a formula with no fitted constant, on the binding and kinetic energies of Hartree–Fock orbitals from PySCF 2.15.1. Those are in def2-TZVP. The level with the largest share (100%) of the orbital that ωB97X-D3(BJ)'s ion lacks is moved to ωB97M-V's vertical ionisation energy, as is any that lies above that, and the others keep Hartree–Fock's energies, which are often too deep. The rates depend strongly on those levels, so they're rougher than the peak. It's the total over all the ions that a collision gives, but leaves out excitation followed by autoionisation. Orbitals of like energies are listed together. Atoms beyond Ne have that basis uncontracted, and SBKJC core potentials, after Huo and Kim (Chem. Phys. Lett. 319, 576). Ionisation from those cores is left out.", "on_G₀W₀'s_levels": "The same sum, on ωB97X-D3(BJ)'s orbitals in that basis, with their binding energies from PySCF's G₀W₀ (density-fitted, by analytic continuation), and with no level moved. Each estimates a band of the photoelectron spectrum, without spin–orbit coupling, though beyond about 20 eV a real band often breaks up into satellites. Levels that DFT puts deeper than 40 eV only keep DFT's energies, and are marked so. A level's make-up is Löwdin's, in the free atoms' orbitals.", "dipole_and_polarisability": "ωB97M-V without its VV10 term, in PySCF, with all electrons in x2c-TZVPPall and diffuse functions. The polarisability is the electronic part alone, from the dipole in small static fields."}, "checks_against_measurements": ["On 1 measured peak cross section of a transition metal's compound, BEB on Hartree–Fock's levels is off by 0.30 Å² (2.0%), but that is too few to judge. BEB on G₀W₀'s levels is off by 9.7%.", "The rates, and the cross sections away from the peak, aren't checked.", "On 23 measured first photoelectron bands of transition metals' compounds (mostly closed shells), G₀W₀ is off by a mean of 0.25 eV (2.6%) and at most 0.7 eV, which passes the limit of 5% that was set beforehand. Their deeper levels aren't checked.", "On 16 measured polarisabilities (of hydrides, halides, three metallocenes and OsO4), ωB97M-V is off by a mean of 0.31 Å³ (3.6%), which passes the limit of 6% that was set beforehand, as do its trends. It had no case like this one, so this counts as unchecked."], "doubts": ["Some of these results are doubtful; see the notes after them."], "vertical_ionisation_energy_eV": {"ωB97M-V": 11.55, "PBE0-D3(BJ)": 11.22, "r²SCAN-D4": 10.96, "B2GP-PLYP-D3(BJ)": 11.62, "CCSD(T)": 11.48}, "Hartree–Fock_orbitals_[binding_eV,kinetic_eV,electrons]": [[13.5, 62.6, 2, "moved to the ionisation energy"], [14.3, 65.7, 4], [14.8, 60.3, 6], [15.8, 62.8, 4], [16.7, 79.2, 2], [19.1, 52.9, 2], [19.3, 58.6, 4], [34.5, 86.7, 2], [36.2, 75.3, 6], [61.4, 75.4, 6], [94.3, 41.8, 2], [560.2, 794.5, 8]], "BEB_cross_section_Å²": {"12 eV": 0.0262, "15 eV": 0.286, "20 eV": 1.83, "30 eV": 4.74, "50 eV": 7.65, "70 eV": 8.77, "100 eV": 9.18, "200 eV": 8.13, "500 eV": 5.22, "1000 eV": 3.28}, "its_peak": {"eV": 102, "Å²": 9.18}, "BEB_rate_coefficient_for_Maxwellian_electrons_m³_per_s": {"kT = 2 eV": {"value": 5.5e-17, "with_the_methods'_highest_and_lowest_ionisation_energies": [5.4e-17, 6.7e-17]}, "kT = 3 eV": {"value": 6.9e-16, "with_the_methods'_highest_and_lowest_ionisation_energies": [6.9e-16, 7.8e-16]}, "kT = 5 eV": {"value": 6.5e-15, "with_the_methods'_highest_and_lowest_ionisation_energies": [6.5e-15, 6.9e-15]}, "kT = 10 eV": {"value": 4.5e-14, "with_the_methods'_highest_and_lowest_ionisation_energies": [4.5e-14, 4.6e-14]}}, "on_G₀W₀'s_levels": {"G₀W₀_levels_[binding_eV,kinetic_eV,electrons,make-up]": [[11.6, 64.7, 2, "100% O 2p"], [12.3, 66.6, 4, "94% O 2p"], [12.7, 65.3, 2, "94% O 2p"], [13.1, 63.1, 4, "86% O 2p"], [13.8, 67.9, 4, "71% O 2p, 27% V 3d"], [14.2, 82.4, 2, "64% O 2p, 29% V 3d"], [17.2, 54.8, 2, "75% O 2p"], [17.3, 62.4, 4, "66% O 2p"], [28.9, 88.5, 2, "84% O 2s"], [30.8, 76.1, 6, "75% O 2s"], [51.7, 73.9, 6, "96% V 3p", "DFT's"], [79.2, 40.9, 2, "96% V 3s", "DFT's"], [523.6, 793.8, 8, "100% O 1s", "DFT's"]], "BEB_cross_section_Å²": {"12 eV": 0.021, "15 eV": 0.871, "20 eV": 3.03, "30 eV": 6.3, "50 eV": 9.54, "70 eV": 10.7, "100 eV": 11.0, "200 eV": 9.61, "500 eV": 6.09, "1000 eV": 3.81}, "its_peak": {"eV": 96, "Å²": 11.1}, "BEB_rate_coefficient_for_Maxwellian_electrons_m³_per_s": {"kT = 2 eV": 1.1e-16, "kT = 3 eV": 1.3e-15, "kT = 5 eV": 1e-14, "kT = 10 eV": 6.2e-14}, "agreement": "Its first level, at 11.63 eV, is 1% above ωB97M-V's vertical ionisation energy. Its peak is 20% above that on Hartree–Fock's levels, and its rate at kT = 3 eV is 80% above theirs."}, "in_ωB97M-V": {"dipole_moment_D": 1.7, "mean_polarisability_Å³": 7.58}, "atoms_in_ωB97X-D3(BJ)_Å": "V 0.000 0.000 0.000; O -1.072 -0.899 -0.672; O -0.694 0.772 1.430; H -1.605 0.614 1.693; O 0.527 1.237 -1.147; H 0.162 1.286 -2.035; O 1.380 -0.996 0.475; H 1.397 -1.942 0.307", "notes_on_the_results": {"doubts": ["In the reference determinant of CCSD(T), VO(OH)3⁺ at the neutral's structure is a mixture of spins (⟨S²⟩ is 0.92, against 0.75 for a pure doublet), which makes CCSD(T) and B2GP-PLYP-D3(BJ) less sure."]}, "run_times": ["ωB97X-D3(BJ) relaxations of a neutral species, with its vibrations, and its single points in four functionals and with spin–orbit coupling, and its ions at that structure, its Hartree–Fock orbitals and its dipole in small fields, in PySCF (8 atoms): 893 s on 4 vCPUs (AMD EPYC).", "ωB97X-D3(BJ) single points of a neutral and its cation, with the neutral's Hartree–Fock orbitals and G0W0 levels, in PySCF (8 atoms): 56 s on 4 vCPUs (AMD EPYC)."]}